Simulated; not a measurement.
{"formula": "La3Co4Sn4", "space_group": "I-43m", "property": "altermagnetism and spin splitting", "method": {"name": "r²SCAN", "program": "dft", "known_error": "Its classing of a given order agreed with a second analysis for all 137 antiferromagnets in our tests, so it is as sure as the calculated order and structure."}, "notes": ["The values leave out spin–orbit coupling.", "The remaining notes are on the crystal's structure and ground state.", "r²SCAN puts the magnetic metals Cr, Fe and Co too low in energy beside many of their compounds, so one that has been made can seem unstable, most of all where that element is among its competing phases.", "r²SCAN can give a metal moments that are too large, or that the real one lacks, and can choose the wrong order."], "caution": "The crystal's structure or ground state is in some doubt; see the notes after the results.", "structure": {"cell": {"a": 7.881}, "sites": [["La", "6b", 0, 0.5, 0.5], ["Co", "8c", 0.1166, 0.1166, 0.1166], ["Sn", "8c", 0.3014, 0.3014, 0.3014]], "relaxed_in": "r²SCAN", "starting_structure": "a calculated one from the Alexandria database"}, "values": {"is_altermagnet": false, "largest_spin_moment_within_a_sphere_μB": 1.46, "best_other_order_less_best_altermagnet_meV_per_magnetic_atom": -15}, "ground_state": {"method": "r²SCAN", "program": "dft", "energy_above_hull_meV_per_atom": 170, "magnetic_order": "antiferromagnetic", "kind_of_order_is_decided_in_this_method": false}, "notes_on_the_results": {"notes": ["In the calculated order, spins are opposed in 2/3 of the Co–Co pairs at 2.60 Å. The real crystal's pattern can be another.", "It isn't an altermagnet, since a translation takes one spin's atoms to the other's, which makes the two spins' bands the same at every k-point. Of the orders that were searched, the best altermagnet lies 15 meV per Co higher. That compares the best order of each sort on the structure and k-points of the search's rougher runs, and so leaves out what each gains by relaxing.", "The remaining notes are on the crystal's structure and ground state.", "The magnetic order is undecided, since the lowest states are too close to rank with confidence.", "In its magnetic order, a distortion strains the crystal by up to 0.5% and shifts atoms by up to 0.05 Å, which is averaged out in the structure that is given."]}}